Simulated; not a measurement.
{"material": "amorphous SiO₂/largely crystalline HfO₂ with an oxide layer of 75% B and 25% La", "family": "dipole layers between amorphous silica and largely crystalline hafnia", "design": {"dopant": "B", "codopant": "La", "share": 25}, "added_cations_1e14_per_cm2": {"B": 5.44, "La": 1.81}, "method": "Learned potentials made this structure. NEP89 quenched the two films, and PET-MAD relaxed them, and then, with every mass set to 25 u, melted the middle of the stack at 5000 K, held it at 3200 K for 4.5 ps, cooled it to 1400 K in 9 ps and then to 100 K, and relaxed it. r²SCAN at 500 eV (PAW, Γ point, dipole correction) then relaxed it for up to 12 steps, towards 0.12 eV/Å. Atoms tagged 0 stayed where the potentials put them, and those tagged 2 moved as one body. The undoped stacks' and crystalline oxides' values were calculated beforehand in the DFT code, with the same PAW files. A threshold shift is the vacuum step of a blank, which is the same stack with a layer of HfO₂, less this stack's.", "check_against_measurements": "This method missed its check: for six elements, differences between mean shifts were 0.32 V off, where 0.25 was allowed and predicting no change gives 0.44. That supports a large change's direction, and not its size. The other quantities are unchecked.", "limits": "There is no silicon channel, gate metal or fixed charge, and the layer was put at the interface by hand. The potentials have no explicit long-range electrostatics. PET-MAD's energies favour large dipoles more than r²SCAN's do, so it probably exaggerates differences between layers. The slab's free faces can set its gap. The melt's height is fixed by an assumed volume for each oxide, which the added thickness mostly repeats.", "note": "This is one small glass. Its step scatters from glass to glass by 0.6 to 1.2 V, depending on the layer, so only the mean of many is a prediction. A state's shares are as the DFT code divides it among the atoms, and another division would give other shares.", "zero_of_the_shifts": "The blank only adds HfO₂ to HfO₂, which should shift nothing, yet its vacuum step lies 0.26 ± 0.05 V from that of the stack with no layer, for an unknown cause. So the zero of these shifts is unsure by about that much, and those from the blank were mostly more negative than the measured ones.", "threshold_shift_of_all_cells_V": {"mean": -0.348, "standard_error": 0.078, "cells": 126, "mean_from_the_stack_with_no_layer": -0.085}, "r2SCAN": {"vacuum_step_hafnia_less_silica_eV": -0.786, "slab_gap_eV": 4.511, "highest_filled_state_shares": {"O": 0.96, "Si": 0.0, "Hf": 0.04, "B": 0.0, "La": 0.0}, "lowest_empty_state_shares": {"O": 0.41, "Si": 0.0, "Hf": 0.57, "B": 0.0, "La": 0.01}, "threshold_shift_V": -0.631, "largest_force_left_eV_per_angstrom": 0.098, "dopants": {"B": {"effective_coordination_number": 2.79, "oxygen_bond_angstrom": 1.349, "share_of_its_oxygens_on_Si": 0.33, "share_of_its_oxygens_on_Hf": 0.47}, "La": {"effective_coordination_number": 4.95, "oxygen_bond_angstrom": 2.398, "share_of_its_oxygens_on_Si": 0.33, "share_of_its_oxygens_on_Hf": 0.42}}, "Si_O_Si_bridges": 43, "oxygens_on_one_Si": 10, "O_O_bonds": 0}, "structure_from_the_learned_potentials": {"cell_angstrom": [10.5, 10.5, 29.0], "elements": "O O O O O O Si O O O O O Si Si O O Si O O Si O O Si Si O O O Si O Si Si O O O O O Si O O O Si O O Si Si Si O Si Si Si Si Si O O Si Si O O O O O Si O O Si O O O O O O O Hf O Hf Hf O Hf Hf Hf O Hf O O O O O O O Hf Hf O Hf Hf O O O O Hf O O O Hf O O O O Hf O O O O O Hf O O O Hf Hf Hf O Hf O O O Hf Hf O O O O O O O O O O Hf Hf O O O Hf O O B B O O O O B B B O B O O O La O La O O", "tags": "11011101000011110100001111110101011001101010001011111001111110011000000121112121222212212121211121221121211211122111211112222122112212222121112211111111111111111111", "positions_angstrom": [[6.851, 2.793, 11.788], [1.574, 7.333, 16.708], [5.738, 10.232, 6.374], [6.857, 9.482, 17.615], [2.646, 5.587, 12.875], [4.838, 1.896, 10.316], [6.43, 6.566, 7.603], [0.371, 6.716, 12.091], [1.25, 0.537, 7.487], [0.655, 1.933, 5.367], [3.642, 8.702, 6.812], [6.142, 5.999, 9.124], [5.279, 2.328, 11.824], [4.822, 6.38, 10.07], [10.078, 1.284, 9.159], [4.912, 8.984, 13.275], [0.728, 7.141, 8.004], [2.302, 1.946, 9.441], [9.621, 7.134, 5.457], [8.644, 1.46, 8.342], [10.139, 5.967, 7.761], [3.02, 0.403, 5.694], [3.056, 4.463, 11.77], [0.55, 2.564, 12.09], [7.268, 8.547, 12.276], [9.526, 2.686, 11.504], [9.472, 8.716, 10.914], [1.235, 6.24, 13.389], [0.461, 9.756, 5.262], [5.903, 7.832, 12.749], [0.999, 1.764, 8.524], [3.78, 5.167, 10.478], [2.16, 6.698, 7.351], [0.896, 7.43, 9.603], [5.331, 1.136, 12.94], [4.944, 6.432, 6.888], [1.363, 0.512, 5.871], [7.852, 2.401, 9.405], [7.949, 0.448, 11.129], [7.773, 0.113, 8.116], [3.641, 1.033, 9.65], [8.379, 9.39, 5.945], [4.213, 3.448, 12.329], [7.14, 9.61, 7.002], [4.124, 10.233, 6.752], [3.674, 7.267, 7.523], [2.957, 0.093, 13.407], [10.28, 2.947, 6.352], [0.404, 7.968, 11.054], [8.47, 9.58, 11.883], [2.2, 10.377, 11.981], [8.095, 2.069, 10.985], [5.182, 4.167, 19.93], [0.056, 8.493, 7.408], [9.87, 8.713, 5.955], [4.546, 10.464, 13.828], [1.102, 1.067, 11.885], [1.453, 8.98, 11.772], [1.639, 3.645, 11.508], [9.208, 10.11, 13.18], [0.37, 2.786, 13.703], [9.252, 5.818, 6.405], [8.962, 2.128, 6.89], [5.295, 7.054, 11.459], [3.985, 4.328, 16.07], [9.746, 4.379, 5.761], [3.961, 7.389, 9.118], [6.796, 8.162, 7.666], [7.65, 5.815, 6.81], [4.055, 0.388, 8.245], [0.745, 3.134, 7.667], [3.267, 10.429, 10.763], [5.187, 6.691, 22.208], [8.851, 4.125, 19.601], [5.078, 0.309, 18.383], [8.547, 5.662, 18.305], [5.186, 2.807, 23.681], [6.966, 8.249, 19.661], [3.437, 4.103, 23.311], [1.935, 10.359, 17.615], [1.687, 2.807, 23.684], [6.938, 9.354, 23.309], [10.437, 0.324, 21.923], [6.937, 2.853, 21.727], [8.791, 5.587, 16.303], [5.19, 8.059, 23.679], [5.187, 10.499, 23.733], [5.107, 0.242, 15.314], [3.435, 2.852, 21.726], [1.778, 5.578, 17.64], [3.437, 9.353, 23.309], [1.73, 9.427, 19.437], [6.935, 4.103, 23.311], [0.225, 3.28, 19.719], [2.524, 4.929, 15.843], [3.498, 6.553, 18.28], [3.437, 0.325, 21.92], [6.719, 1.564, 18.006], [8.685, 6.689, 22.209], [10.44, 8.104, 21.723], [3.703, 9.346, 17.829], [8.463, 1.581, 20.049], [10.437, 9.351, 23.31], [1.697, 1.88, 20.135], [3.438, 5.576, 21.922], [8.541, 0.914, 16.306], [5.161, 1.638, 20.028], [1.687, 6.689, 22.207], [10.248, 1.878, 18.284], [1.797, 9.432, 15.749], [6.025, 6.752, 13.979], [8.688, 8.058, 23.68], [8.687, 10.5, 23.738], [6.93, 2.967, 19.575], [0.579, 3.772, 17.406], [5.234, 6.916, 20.093], [10.438, 2.851, 21.729], [8.735, 0.488, 18.31], [0.02, 8.187, 19.503], [3.44, 2.936, 19.571], [8.656, 9.377, 19.594], [5.188, 1.44, 22.209], [3.438, 8.102, 21.724], [1.687, 5.249, 23.734], [5.187, 5.249, 23.736], [5.283, 5.57, 18.493], [1.687, 1.439, 22.211], [8.688, 2.808, 23.684], [6.904, 4.31, 18.006], [1.897, 4.373, 19.496], [8.683, 5.249, 23.737], [6.936, 5.575, 21.922], [1.693, 7.066, 20.135], [6.941, 8.104, 21.724], [1.687, 8.057, 23.678], [6.94, 0.327, 21.921], [1.688, 10.498, 23.737], [3.405, 8.143, 19.569], [10.436, 4.103, 23.313], [10.369, 9.717, 17.776], [5.284, 9.443, 19.805], [8.622, 6.911, 20.071], [8.689, 1.44, 22.212], [10.435, 5.575, 21.923], [3.365, 1.374, 18.159], [1.683, 8.056, 15.606], [8.322, 4.8, 15.36], [4.65, 3.106, 15.328], [5.085, 5.64, 15.936], [3.951, 4.064, 17.719], [10.438, 6.447, 18.352], [7.443, 9.008, 16.549], [10.266, 3.902, 14.237], [0.515, 2.422, 17.224], [0.26, 5.154, 14.109], [6.036, 5.786, 14.927], [1.506, 7.533, 14.328], [8.164, 8.615, 15.626], [6.895, 6.888, 18.138], [6.625, 2.052, 15.395], [1.133, 1.522, 16.438], [10.148, 10.378, 15.103], [9.043, 3.709, 14.841], [7.028, 4.802, 14.858]]}, "structure_after_r2SCAN": {"cell_angstrom": [10.5, 10.5, 29.0], "elements": "O O O O O O Si O O O O O Si Si O O Si O O Si O O Si Si O O O Si O Si Si O O O O O Si O O O Si O O Si Si Si O Si Si Si Si Si O O Si Si O O O O O Si O O Si O O O O O O O Hf O Hf Hf O Hf Hf Hf O Hf O O O O O O O Hf Hf O Hf Hf O O O O Hf O O O Hf O O O O Hf O O O O O Hf O O O Hf Hf Hf O Hf O O O Hf Hf O O O O O O O O O O Hf Hf O O O Hf O O B B O O O O B B B O B O O O La O La O O", "tags": "11011101000011110100001111110101011001101010001011111001111110011000000121112121222212212121211121221121211211122111211112222122112212222121112211111111111111111111", "positions_angstrom": [[6.838, 2.782, 11.772], [1.486, 7.321, 16.606], [5.738, 10.232, 6.374], [6.748, 9.402, 17.38], [2.614, 5.56, 12.766], [4.854, 1.839, 10.317], [6.43, 6.566, 7.603], [0.327, 6.718, 12.022], [1.25, 0.537, 7.487], [0.655, 1.933, 5.367], [3.642, 8.702, 6.812], [6.142, 5.999, 9.124], [5.272, 2.3, 11.819], [4.811, 6.366, 10.053], [10.079, 1.274, 9.149], [4.969, 9.0, 13.3], [0.728, 7.141, 8.004], [2.313, 1.937, 9.423], [9.621, 7.134, 5.457], [8.644, 1.46, 8.342], [10.139, 5.967, 7.761], [3.02, 0.403, 5.694], [3.031, 4.426, 11.68], [0.547, 2.555, 12.032], [7.246, 8.541, 12.14], [9.51, 2.651, 11.478], [9.45, 8.712, 10.787], [1.21, 6.21, 13.295], [0.461, 9.756, 5.262], [5.902, 7.844, 12.69], [0.999, 1.764, 8.524], [3.79, 5.128, 10.407], [2.16, 6.698, 7.351], [0.93, 7.438, 9.583], [5.338, 1.131, 12.96], [4.944, 6.432, 6.888], [1.363, 0.512, 5.871], [7.86, 2.439, 9.372], [7.89, 0.446, 11.013], [7.773, 0.113, 8.116], [3.637, 1.01, 9.651], [8.379, 9.39, 5.945], [4.174, 3.411, 12.262], [7.14, 9.61, 7.002], [4.124, 10.233, 6.752], [3.674, 7.267, 7.523], [2.971, 0.068, 13.366], [10.28, 2.947, 6.352], [0.381, 7.98, 11.008], [8.437, 9.578, 11.742], [2.196, 10.364, 11.956], [8.073, 2.07, 10.95], [5.098, 4.099, 19.68], [0.056, 8.493, 7.408], [9.87, 8.713, 5.955], [4.537, 10.462, 13.846], [1.127, 1.072, 11.842], [1.403, 8.99, 11.761], [1.608, 3.637, 11.394], [9.204, 10.128, 13.009], [0.411, 2.821, 13.63], [9.252, 5.818, 6.405], [8.962, 2.128, 6.89], [5.23, 7.069, 11.436], [3.876, 4.273, 15.837], [9.746, 4.379, 5.761], [3.961, 7.389, 9.118], [6.796, 8.162, 7.666], [7.65, 5.815, 6.81], [4.055, 0.388, 8.245], [0.745, 3.134, 7.667], [3.254, 10.384, 10.731], [5.085, 6.619, 21.948], [8.746, 4.038, 19.344], [4.977, 0.228, 18.085], [8.441, 5.588, 18.07], [5.084, 2.735, 23.421], [6.85, 8.174, 19.408], [3.335, 4.031, 23.051], [1.834, 10.334, 17.454], [1.585, 2.736, 23.423], [6.836, 9.282, 23.048], [10.335, 0.252, 21.662], [6.835, 2.781, 21.466], [8.71, 5.601, 16.07], [5.087, 7.987, 23.419], [5.085, 10.427, 23.473], [5.048, 0.24, 15.352], [3.333, 2.78, 21.466], [1.672, 5.504, 17.449], [3.335, 9.281, 23.048], [1.618, 9.353, 19.235], [6.833, 4.031, 23.051], [0.117, 3.182, 19.46], [2.428, 4.915, 15.634], [3.415, 6.462, 18.047], [3.335, 0.253, 21.659], [6.654, 1.482, 17.781], [8.583, 6.617, 21.949], [10.338, 8.032, 21.462], [3.575, 9.274, 17.613], [8.385, 1.513, 19.806], [10.335, 9.279, 23.05], [1.592, 1.786, 19.856], [3.336, 5.504, 21.662], [8.454, 0.794, 16.078], [5.062, 1.564, 19.754], [1.584, 6.617, 21.946], [10.14, 1.785, 18.02], [1.777, 9.392, 15.606], [6.056, 6.728, 13.871], [8.585, 7.986, 23.42], [8.584, 10.428, 23.478], [6.836, 2.89, 19.325], [0.498, 3.677, 17.15], [5.137, 6.848, 19.838], [10.336, 2.779, 21.469], [8.632, 0.397, 18.09], [-0.081, 8.101, 19.249], [3.349, 2.863, 19.316], [8.541, 9.298, 19.367], [5.086, 1.368, 21.948], [3.336, 8.03, 21.464], [1.585, 5.177, 23.474], [5.084, 5.177, 23.475], [5.188, 5.493, 18.241], [1.585, 1.367, 21.95], [8.586, 2.736, 23.423], [6.812, 4.206, 17.725], [1.792, 4.284, 19.263], [8.581, 5.177, 23.477], [6.834, 5.503, 21.661], [1.595, 6.978, 19.858], [6.838, 8.032, 21.463], [1.584, 7.986, 23.418], [6.837, 0.255, 21.66], [1.586, 10.427, 23.476], [3.308, 8.066, 19.315], [10.334, 4.031, 23.052], [10.254, 9.606, 17.555], [5.19, 9.383, 19.533], [8.511, 6.829, 19.811], [8.587, 1.369, 21.952], [10.333, 5.504, 21.663], [3.273, 1.315, 17.906], [1.671, 8.02, 15.495], [8.256, 4.773, 15.158], [4.557, 3.079, 15.075], [4.99, 5.588, 15.738], [3.851, 3.98, 17.478], [10.326, 6.336, 18.132], [7.27, 8.946, 16.283], [10.245, 3.905, 14.131], [0.411, 2.328, 16.961], [0.195, 5.171, 14.014], [5.978, 5.728, 14.77], [1.52, 7.496, 14.222], [7.942, 8.547, 15.329], [6.789, 6.808, 17.885], [6.604, 2.105, 15.318], [1.02, 1.421, 16.183], [10.049, 10.127, 14.986], [8.991, 3.682, 14.671], [6.945, 4.722, 14.703]]}, "run_times": ["melt and quench of 2 cells with the learned potential PET-MAD, 64 runs (164 atoms): 2,804 to 8,060 s each on 4 vCPUs (AMD EPYC, Intel Xeon).", "r²SCAN relaxation, 128 runs (164 atoms): 140 to 1,223 s each on 16 vCPUs (AMD EPYC, Intel Xeon).", "HSE06 single point, 4 runs (164 atoms): 433 to 554 s each on 16 vCPUs (AMD EPYC)."]}